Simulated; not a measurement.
{"formula": "CdAl4Sb4S", "space_group": "R3m", "property": "surface energy and band edges", "of": {"face": "(0 0 0 1)", "terminations": ["half a plane of Cd, with S at 0.89 Å beneath it as cut", "half a plane of Cd, with Sb at 2.76 Å beneath it as cut"]}, "method": {"name": "r²SCAN+rVV10 on a slab", "program": "dft"}, "notes": ["The cut leaves half of one plane on each side, and a face that ends in a whole plane can have very different values.", "The cut breaks 9.3 Cd–S (2.65 Å) and 3.1 Cd–Sb (2.76 Å) bonds per nm², for the two new faces together.", "The slab's two sides differ, so its energy and stress are their means, and any pair of numbers is in the order of the terminations.", "The slab is bare and stoichiometric. A learned potential (PET-OMat) chose its cut.", "The values leave out spin–orbit coupling.", "The remaining notes are on the crystal's structure and ground state.", "Without spin–orbit coupling, a narrow gap in r²SCAN+rVV10 of a compound of Sb, Te, Hg or Tl can be too wide as well as too narrow.", "With spin–orbit coupling a gap in r²SCAN+rVV10 is usually too narrow, so it needn't be nearer the real one than the gap without."], "caution": "Some of these results are doubtful; see the notes after them.", "values": {"mean_surface_energy_J_per_m2": null, "ionisation_energy_eV": null, "electron_affinity_eV": null}, "structure": {"cell": {"a": 4.325, "c": 52.529}, "sites": [["Cd", "3a", 0, 0, 0], ["Al", "3a", 0, 0, 0.1961], ["Al", "3a", 0, 0, 0.3936], ["Al", "3a", 0, 0, 0.5973], ["Al", "3a", 0, 0, 0.7948], ["Sb", "3a", 0, 0, 0.1452], ["Sb", "3a", 0, 0, 0.5465], ["Sb", "3a", 0, 0, 0.744], ["Sb", "3a", 0, 0, 0.9475], ["S", "3a", 0, 0, 0.3504]], "relaxed_in": "r²SCAN+rVV10", "starting_structure": "a calculated one, made by putting other elements into a structure from the Materials Project or the Crystallography Open Database and relaxing it with the learned potential PET-OMat", "slab": {"atoms": 40, "thickness_A": 35.0, "surface_cell": {"a": 4.32, "b": 7.49, "gamma": 90.0}}}, "ground_state": {"method": "r²SCAN+rVV10", "program": "dft", "energy_above_hull_meV_per_atom": 16, "magnetic_order": "none"}, "notes_on_the_results": {"notes": ["As cut, the slab has an electric field inside, from a polar cut or from charge that passes between its sides, and it wasn't relaxed. Another termination of this face needn't have one. Such a field tilts a slab's levels, and makes its energy depend on its thickness. So its figures are unreliable, and none is given as a value."], "on_the_method": {"known_error": "None applies, since it gives no value."}}, "run_times": {"this_property": ["The learned potential PET-OMat, first guess at the structure, which DFT may not use (10 atoms): 13 s on 4 vCPUs (AMD EPYC).", "The learned potential PET-OMat, screening and relaxations of candidate slabs, 5 runs (at most 128 atoms): from 34 s (1 face) to 5.0 min (14 faces) on 16 vCPUs (AMD EPYC), summing to 10 min.", "r²SCAN+rVV10 relaxation in a fixed cell, 5 runs (cell with vacuum): from 48 s (50 atoms, 6 k-points, 5 steps) to 5.6 min (100 atoms, 6 k-points, 7 steps) on 16 vCPUs (AMD EPYC), summing to 14 min.", "r²SCAN+rVV10 relaxation in a fixed cell (80 atoms, 6 k-points, cell with vacuum, 5 steps): 6 s on one H100 GPU.", "r²SCAN+rVV10 relaxation in a fixed cell (160 atoms, 9 k-points, cell with vacuum, 6 steps): 7.0 min on 32 vCPUs (AMD EPYC).", "r²SCAN+rVV10 single point, 29 runs: from 19 s (20 atoms, 72 k-points) to 14 min (160 atoms, 7 k-points, cell with vacuum) on 16 vCPUs, summing to 84 min.", "r²SCAN+rVV10 single point, 5 runs: from 22 s (10 atoms, 112 k-points) to 77 s (20 atoms, 56 k-points) on 4 vCPUs, summing to 3.7 min.", "r²SCAN+rVV10 single point, 2 runs: 4 s (20 atoms, 112 k-points) and 4 s (40 atoms, 28 k-points, cell with vacuum) on one H100 GPU.", "r²SCAN+rVV10 single point with band energies (80 atoms, 8 k-points, bands at 17 k-points, cell with vacuum): 8 s on one H100 GPU.", "r²SCAN+rVV10 single point with band energies, 2 runs (10 atoms, bands at 1 k-point): 5 s (100 k-points) and 11 s (64 k-points) on 4 vCPUs (AMD EPYC).", "r²SCAN+rVV10 single point with band energies, 2 runs (bands at 15 k-points, cell with vacuum): 4.1 min (80 atoms, 7 k-points) and 19 min (160 atoms, 13 k-points) on 16 vCPUs (AMD EPYC).", "HSE06 single point (10 atoms, 64 k-points): 20 s on 16 vCPUs (AMD EPYC).", "HSE06 single point, 2 runs (50 atoms, cell with vacuum): 15 min (3 k-points) and 37 min (4 k-points) on 16 vCPUs (AMD EPYC).", "HSE06 single point, out of memory (100 atoms, 5 k-points, cell with vacuum): 23 s on 16 vCPUs (AMD EPYC).", "Together these used 53 vCPU-hours and 23 s of an H100.", "These runs were for 8 cuts of its faces together."]}}